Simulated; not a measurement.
{"formula": "BaNbS3", "space_group": "Pm-3m", "property": "electric field gradients and quadrupole couplings", "method": {"name": "r²SCAN", "program": "dft", "known_error": "In our tests on 74 crystals, none a known magnet or with a U, 83 quadrupole couplings lay typically 10% from the measured ones, but small ones can be far off, and in four salts with nearly degenerate d orbitals Fe's Mössbauer splittings were mostly 1.6 to 3 times too large."}, "notes": ["The gradients are for atoms at rest. Vzz is the tensor's principal value of largest size. A coupling is the size of eQVzz/h, for the isotope's tabulated quadrupole moment Q (Stone, IAEA, INDC(NDS)-0833, 2021)."], "caution": "Some of these results are doubtful; see the notes after them.", "values": {"sites": {"Ba": {"Vzz_1e21_V_per_m2": 0.0}, "Nb": {"Vzz_1e21_V_per_m2": 0.0}, "S": {"Vzz_1e21_V_per_m2": 2.43, "asymmetry": 0.0, "Vzz_axis": "along ⟨100⟩ (towards a neighbouring Nb)", "isotope": "33S", "quadrupole_coupling_size_MHz": 4.08, "highest_NQR_line_MHz": 2.04}}}, "structure": {"cell": {"a": 4.879}, "sites": [["Ba", "1a", 0, 0, 0], ["Nb", "1b", 0.5, 0.5, 0.5], ["S", "3c", 0, 0.5, 0.5]], "relaxed_in": "r²SCAN", "starting_structure": "a calculated one from the Open Quantum Materials Database"}, "ground_state": {"method": "r²SCAN", "program": "dft", "energy_above_hull_meV_per_atom": 59, "magnetic_order": "ferromagnetic", "kind_of_order_is_decided_in_this_method": false}, "notes_on_the_results": {"notes": ["The run for the nuclei lost most of the crystal's weak moments, so its values aren't those of the magnetic state.", "Among the atoms of S, Vzz lies along 3 different directions.", "By Löwdin's projections, S's p orbital along the axis of Vzz holds 1.49 electrons, and the two across it 1.59 each on average. These counts move charge from anions to cations, so they compare only between sites with like neighbours, and to about 0.03 electron. In our tests an imbalance of under 0.2 electron followed the gradient poorly.", "The remaining notes are on the crystal's structure and ground state.", "Another structure of this formula, one from the Materials Project in space group P6_3/mmc, lies 41 meV per atom below the crystal.", "DFT often gives a metal weak moments that the real one lacks, so this one's may not be real."]}, "run_times": {"this_property": ["r²SCAN single point with electric field gradients, 2 runs (5 atoms, spin-polarised): 46 s (1,458 k-points) and 86 s (3,456 k-points) on 4 vCPUs (Intel Xeon).", "r²SCAN single point (5 atoms, 686 k-points, spin-polarised): 20 s on 4 vCPUs (Intel Xeon).", "Together these used 10 vCPU-minutes."]}}